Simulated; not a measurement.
{"film": "amorphous In–Ga–Zn oxide (In:Ga:Zn = 1:3:6)", "defect": "one added H", "method": "Plane-wave PAW DFT in VASP 6.6.1, with the potentials In_d, Ga_d_GW, Zn, O and H, at 450 eV, in a periodic amorphous cell of about 72 metal atoms, made self-consistent at the one k-point (¼, ¼, ¼). Each run begins with a rough one in PBEsol, which in a charged cell gives a BRMIX warning, as it starts from neutral atoms. Every run is a single point at a structure that r²SCAN relaxed in our DFT code, in a cell that a learned potential had quenched. A defect's structure is a minimum from a search about one site. It needn't be the lowest there, nor its charge the stable one. The cell has one defect for about 100 O, and a uniform background cancels any charge. Its O are matched to the perfect film's by the least movement, which also names any vacant site, and a distance from the defect is from the nearest of that site and its H. r²SCAN and LAK are meta-GGAs, and HSE06 is a screened hybrid. A quadrupole coupling, as NMR sees it, is C_Q = eQV_zz/h, where V_zz is the largest principal value in size of the electric field gradient at the nucleus, with the atoms at rest and no spin. η is that tensor's asymmetry, from 0 to 1, and near 1 the sign of C_Q means little. Q is 2.85783 for ²H, −25.58 for ¹⁷O, 772 for ¹¹⁵In, 107 for ⁷¹Ga and 122 for ⁶⁷Zn, in mb (Pyykkö, Mol. Phys. 116, 1328, 2018), the last good to 8%. The cores are frozen, so their polarisation is left out. The atoms described are any H, any hydroxyl's O, the nearest metal to any H on metal and, where electrons are trapped, the nearby metal or pair of metals whose spheres gain most s electrons in r²SCAN. Beside an H, those must also match the metals that hold the electrons in our DFT code. If that leaves no O or no metal, the most changed one is added, which is that within 4 Å whose 1s level the defect moves most, up or down. In, Ga and Zn count as bonded to O within 2.65, 2.35 and 2.5 Å, and to H within 2.45, 2.2 and 2.25, and H to O within 1.3.", "film's_making": "The film is modelled by 8 cubic, periodic and stoichiometric cells of 154 atoms, with no surface and no hydrogen of their own. A learned potential cooled each from a melt, at 10 K/ps from 1,900 to 700 K, at no pressure. r²SCAN relaxed the cells to zero pressure, though a cube keeps a shear stress of about 1 GPa, and aged them: it put a vacancy (neutral, and +2) or a proton at each O, or a hydride beside each metal atom, relaxed, undid that and relaxed again, and kept any form that was over 0.04 eV lower with no O–O or metal–metal bond. A wider search can still find lower ones. A sputtered or ALD film isn't made so, and its structure may differ.", "known_errors": "Against PySCF's r²SCAN with all electrons in 11 small molecules, the gradients at In, Ga and Zn were on average 10 to 12% too small with the usual potentials, and 2 to 4% with semicore ones, which free the next s and p shells. With either they were about 4% too small at O, and 3% too large at H. In four cells of amorphous InGaZnO₄, semicore potentials raised In's by 10%, Ga's by 9% and Zn's by 4%. No value here is corrected for that. In five defects' cells with the usual potentials, a cutoff of 600 eV or four k-points moved an element's in r²SCAN by under 1% on average. No larger cell was tried, and no second code has repeated a film.", "lab_check": "Against seven measured couplings of Zn, Ga and O in crystalline oxides and hydroxides, r²SCAN's median miss was 20%, which misses our bar of 15%, LAK's 20% and HSE06's 18%. r²SCAN's were 20 to 26% too small at three Ga, 43% at the one Zn, and up to 17% too large at three O. With semicore potentials, which we tried afterwards, its median miss was 18%. We found none at In or H, or in a film.", "series": "Quadrupole couplings: added H atoms in amorphous In–Ga–Zn oxide (In:Ga:Zn = 1:3:6)", "cell": {"name": "cell 5, site 106", "atoms_with_no_defect": "In7 Ga21 Zn42 O84", "side_Å": 12.36, "film's_density_g/cm³": 5.44}, "charge": "−1", "hydrogen_is": "a hydroxyl", "atoms_within_4_Å_of_the_defect_or_described_below,_by_their_numbers_in_this_cell,_xyz_in_Å": "H 154: 0.00 0.00 0.00; O 102: 0.93 -0.07 -0.31; O 92: -1.54 -0.45 0.41; Zn 28: -1.66 -0.13 -1.56; Zn 39: 1.63 -1.25 1.09; Zn 52: -0.99 -2.26 0.90; Zn 29: -1.04 2.48 0.32; In 3: 2.03 1.69 -0.77; O 106: -1.62 1.79 -1.39; Zn 56: 0.82 0.87 2.55; O 103: -0.37 -1.42 -2.49; O 127: -0.98 1.72 2.20; Ga 11: -2.33 0.48 1.80; O 123: 0.88 -2.92 0.24; O 144: 2.27 1.66 1.48; O 111: 0.63 3.25 -0.47; Ga 17: 1.14 -0.57 -3.11; O 86: 1.58 1.19 -2.84; Zn 44: 0.77 -2.95 -1.74; Zn 33: 0.54 -1.47 3.40; O 145: 2.39 -1.74 -2.39; O 91: 3.78 0.39 -0.49", "about_this_form": ["Its H is bonded as at charge +1, and metals nearby trap the two further electrons. Except in Ga-rich films with no In, such forms nearly always lie over their site's form at +1 in HSE06, even with the Fermi level at the conduction edge."], "nuclei": [{"nucleus": "²H of atom 154", "is": "a hydroxyl's H", "neighbours_(and_how_many_O_each_metal_has)": "nearest O at 0.984 and 1.66 Å; its O has Zn at 1.96 Å (3 O), In at 2.12 Å (6 O)", "C_Q_MHz": {"r²SCAN": 0.224, "LAK": 0.222, "HSE06": 0.225}, "η": {"r²SCAN": 0.06, "LAK": 0.06, "HSE06": 0.05}}, {"nucleus": "¹⁷O of atom 102", "is": "a hydroxyl's O", "neighbours_(and_how_many_O_each_metal_has)": "Zn at 1.96 Å (3 O), In at 2.12 Å (6 O); H at 0.984 Å", "from_the_defect_Å": 0.98, "in_the_perfect_film": "Zn at 1.92 Å (4 O), Zn at 1.93 Å (4 O), Zn at 1.94 Å (4 O), Zn at 2.10 Å (5 O)", "moved_from_there_Å": 2.43, "in_the_perfect_film_in_r²SCAN": {"C_Q_MHz": -1.64, "η": 0.8}, "C_Q_MHz": {"r²SCAN": 5.28, "LAK": 5.29, "HSE06": 5.34}, "η": {"r²SCAN": 0.86, "LAK": 0.99, "HSE06": 0.86}}, {"nucleus": "⁶⁷Zn of atom 33", "is": "a metal with a share of the trapped electrons", "neighbours": "O at 1.97, 2.06 and 2.17 Å; nearest metal Zn at 2.51 Å", "from_the_defect_Å": 3.75, "in_the_perfect_film": "O at 1.92, 1.99, 2.00 and 2.05 Å; nearest metal Zn at 3.04 Å", "moved_from_there_Å": 0.54, "s_electrons_gained_in_r²SCAN": 0.11, "in_the_perfect_film_in_r²SCAN": {"C_Q_MHz": 27.9, "η": 0.22}, "C_Q_MHz": {"r²SCAN": 26.6, "LAK": 27.2, "HSE06": 27.6}, "η": {"r²SCAN": 0.89, "LAK": 0.93, "HSE06": 0.94}}, {"nucleus": "⁶⁷Zn of atom 56", "is": "a metal with a share of the trapped electrons", "neighbours": "O at 1.96, 2.02 and 2.03 Å; nearest metal Zn at 2.51 Å", "from_the_defect_Å": 2.81, "in_the_perfect_film": "O at 1.93, 1.99, 2.00 and 2.02 Å; nearest metal Zn at 3.05 Å", "moved_from_there_Å": 0.18, "s_electrons_gained_in_r²SCAN": 0.06, "in_the_perfect_film_in_r²SCAN": {"C_Q_MHz": -9.9, "η": 0.9}, "C_Q_MHz": {"r²SCAN": -8.3, "LAK": -8.0, "HSE06": -8.2}, "η": {"r²SCAN": 0.8, "LAK": 0.78, "HSE06": 0.73}}], "other_atoms_within_4_Å": {"columns": "the atom (and its neighbours), its distance from the defect in Å, C_Q in MHz in the perfect film in r²SCAN, the same here in r²SCAN, LAK and HSE06, and η here in r²SCAN", "rows": ["O 92 (GaZn2) 1.66 4.91 4.73 4.50 4.84 0.77", "Zn 28 (4 O) 2.28 26.3 23.7 24.2 24.2 0.61", "Zn 39 (3 O, was 4 O) 2.32 -18.4 -14.8 -14.4 -15.0 0.47", "Zn 52 (4 O, was 5 O) 2.63 32.4 20.2 20.6 20.6 0.28", "Zn 29 (4 O) 2.70 -21.2 -18.7 -19.0 -19.5 0.89", "In 3 (6 O, was 5 O) 2.75 -150 121 120 125 0.80", "O 106 (GaZn2, was GaZn3) 2.78 3.22 4.37 4.06 4.53 0.26", "O 103 (InGaZn2) 2.89 3.28 4.07 3.89 4.15 0.53", "O 127 (GaZn3) 2.95 -1.85 -1.58 -1.51 -1.70 0.25", "Ga 11 (4 O) 2.98 -15.9 -13.7 -13.6 -14.2 0.37", "O 123 (GaZn3) 3.06 -2.63 3.01 2.88 3.09 0.96", "O 144 (InZn3) 3.18 -1.16 2.21 2.10 2.23 0.73", "O 111 (In2Zn2) 3.35 -3.13 -1.86 -1.71 -2.07 0.44", "Ga 17 (4 O) 3.36 14.1 -18.9 -19.0 -19.9 0.84", "O 86 (InGaZn) 3.46 4.95 4.65 4.32 4.88 0.30", "Zn 44 (5 O) 3.50 6.0 5.1 5.3 -5.4 0.99", "O 145 (Ga2Zn) 3.80 4.72 5.23 4.93 5.38 0.72", "O 91 (InGa2Zn, was InGaZn2) 3.83 -2.96 -2.87 -2.79 -2.92 0.82"]}, "run_times": ["r²SCAN ground state, with core levels and field gradients, in VASP, 2 runs (154 to 155 atoms): 432 to 549 s each on 16 vCPUs (AMD EPYC).", "LAK ground state, with core levels and field gradients, in VASP (155 atoms): 423 s on 16 vCPUs (Intel Xeon).", "HSE06 ground state, with core levels and field gradients, in VASP (155 atoms): 3,843 s on 16 vCPUs (AMD EPYC)."]}